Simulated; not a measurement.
{"formula": "Li3NbO4", "space_group": "Pmn2_1", "property": "dielectric response", "method": {"name": "r²SCAN perturbation theory, at 0 K", "program": "dft", "known_error": "In our tests against measurements, in r²SCAN, electronic permittivities under 5, in transition metals' compounds, were typically 10% off (4 crystals), and static ones under 20 were 4% off (85, mostly measured at room temperature)."}, "notes": ["The indices and the reflectance, at normal incidence, hold well below the gap and above the vibrations, and the polarisability is by Clausius and Mossotti's relation. A single permittivity is a mean over directions, and the single index and the reflectance follow from the mean electronic permittivity. The principal indices are listed lowest first, and the birefringence is their spread.", "Tensors have x along a and y in the plane of a and b, and a Born tensor is that of the atom at its site's listed position, with a row for each direction of the field. An element's sites are numbered in the structure's order.", "The listed frequencies are harmonic, at Γ and transverse, with each degenerate set given once. Stability away from Γ wasn't calculated.", "The static permittivity is for a cell that keeps its shape, so it leaves out any part from a piezoelectric strain.", "The remaining notes are on the crystal's structure and ground state.", "In a wide-gap oxide of Ti, V, Nb, Ta, Mo or W, the gap in r²SCAN is typically 0 to 15% below the measured edge of absorption, by our tests."], "structure": {"cell": {"a": 6.506, "b": 5.604, "c": 4.895}, "sites": [["Li", "2a", 0, 0.1857, 0], ["Li", "4b", 0.2459, 0.3394, 0.4987], ["Nb", "2a", 0, 0.8365, 0.5058], ["O", "2a", 0, 0.1538, 0.3986], ["O", "2a", 0, 0.8344, 0.8854], ["O", "4b", 0.2355, 0.6757, 0.3977]], "relaxed_in": "r²SCAN", "starting_structure": "a calculated one from the Open Quantum Materials Database"}, "values": {"static_permittivity": 6.54, "electronic_permittivity": 3.07, "ionic_permittivity": 3.47, "refractive_index": 1.75, "principal_refractive_indices": [1.724, 1.748, 1.785], "birefringence": 0.061, "reflectance_below_the_gap": 0.075, "electronic_polarisability_Å3_per_formula_unit": 8.7, "static_permittivity_tensor": [[6.11, 0, 0], [0, 6.02, 0], [0, 0, 7.49]], "electronic_permittivity_tensor": [[3.05, 0, 0], [0, 2.97, 0], [0, 0, 3.19]], "born_charges_e": [{"site": "Li1", "mean": 1.07, "tensor": [[1.29, 0, 0], [0, 0.85, -0.05], [0, 0.22, 1.07]]}, {"site": "Li2", "mean": 1.08, "tensor": [[0.96, -0.15, 0.14], [0.15, 1.21, -0.03], [-0.17, 0.12, 1.06]]}, {"site": "Nb", "mean": 3.89, "tensor": [[3.88, 0, 0], [0, 3.51, 0.04], [0, -0.05, 4.29]]}, {"site": "O1", "mean": -1.72, "tensor": [[-1.21, 0, 0], [0, -2.54, 0.42], [0, 0.44, -1.41]]}, {"site": "O2", "mean": -1.8, "tensor": [[-1.17, 0, 0], [0, -1.0, -0.01], [0, 0.01, -3.23]]}, {"site": "O3", "mean": -1.8, "tensor": [[-2.35, 0.79, 0.43], [0.53, -1.62, -0.22], [0.45, -0.2, -1.42]]}], "infrared_active_frequencies_cm-1": [129, 142, 241, 248, 252, 282, 313, 315, 321, 325, 336, 360, 363, 367, 381, 394, 404, 410, 421, 424, 424, 437, 453, 461, 471, 474, 479, 496, 696, 710, 711, 718, 761, 817, 826], "permittivity_that_each_adds": [0.0, 0.0, 0.0, 0.0, 0.01, 0.01, 0.01, 0.02, 0.0, 0.1, 0.01, 0.09, 0.15, 0.01, 0.01, 0.09, 0.79, 0.17, 0.0, 0.01, 0.2, 0.0, 0.0, 0.01, 0.6, 0.29, 0.01, 0.01, 0.32, 0.0, 0.34, 0.0, 0.2, 0.0, 0.0], "other_optical_frequencies_cm-1": [116, 205, 249, 294, 375, 406, 413, 457, 486, 762], "highest_polar_longitudinal_frequency_cm-1": 867}, "measured": ["Measured on Li3NbO4 (phase not stated): static permittivity 15.8 (ceramic, at microwave frequency, sintered at 930 °C for 2 h).", "Measured on Li3NbO4 (I-43m): static permittivity 15.8 (polycrystal, microwave dielectric measurement)."], "ground_state": {"method": "r²SCAN", "program": "dft", "energy_above_hull_meV_per_atom": 21, "magnetic_order": "none"}, "notes_on_the_results": {"notes": ["Of the 3.47 that the ions add to the mean permittivity, 0.79 comes from the vibration at 404 cm⁻¹ (kinetic energy 70% Li and 30% O), 0.60 from that at 471 cm⁻¹ (72% Li and 27% O) and 0.34 from that at 711 cm⁻¹ (78% O and 21% Nb). The lowest vibration that adds 0.1 or more is at 325 cm⁻¹ (52% O and 47% Li), and adds 0.10. The polar vibrations' mean frequency, weighted by what each adds and taken over inverse squares, is 456 cm⁻¹.", "The lowest optical vibration's kinetic energy is 66% Nb and 29% O, and the highest one's 97% O.", "The remaining notes are on the crystal's structure and ground state.", "The crystal lies 21 meV per atom above another structure of this formula, a measured one (COD 2009724) in space group I-43m."]}, "run_times": {"this_property": ["r²SCAN DFPT Γ-point phonons, permittivity and Born charges with their ground state (16 atoms, 48 k-points, further k-points of its own for the field's response): 24 s on 16 vCPUs (AMD EPYC)."]}}